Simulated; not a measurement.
{"material": "amorphous SiO₂/largely crystalline HfO₂ with an oxide layer of 50% Al and 50% Tc", "family": "dipole layers between amorphous silica and largely crystalline hafnia", "design": {"dopant": "Tc", "codopant": "Al", "share": 50}, "added_cations_1e14_per_cm2": {"Al": 3.63, "Tc": 3.63}, "method": "Learned potentials made this structure. NEP89 quenched the two films, and PET-MAD relaxed them, and then, with every mass set to 25 u, melted the middle of the stack at 5000 K, held it at 3200 K for 4.5 ps, cooled it to 1400 K in 9 ps and then to 100 K, and relaxed it. r²SCAN at 500 eV (PAW, Γ point, dipole correction) then relaxed it for up to 12 steps, towards 0.12 eV/Å. Atoms tagged 0 stayed where the potentials put them, and those tagged 2 moved as one body. The undoped stacks' and crystalline oxides' values were calculated beforehand in the DFT code, with the same PAW files. A threshold shift is the vacuum step of a blank, which is the same stack with a layer of HfO₂, less this stack's. In trials with Tc alone, no chain of bonds joined the silica to the hafnia in 8 of 11 cells. The shift of such a cell is that of two separate faces with the oxide between them, and not of a bonded gate stack.", "check_against_measurements": "This method missed its check: for six elements, differences between mean shifts were 0.32 V off, where 0.25 was allowed and predicting no change gives 0.44. That supports a large change's direction, and not its size. The other quantities are unchecked. Measured with Al alone, in other stacks: +40 mV for each 10¹⁴/cm² (Suarez-Segovia et al., IEEE Electron Device Letters), and +0.12 V for 0.56 nm of its oxide (Zheng et al., IEEE Transactions on Electron Devices, 2022). No measured shift was compared for Tc.", "limits": "There is no silicon channel, gate metal or fixed charge, and the layer was put at the interface by hand. The potentials have no explicit long-range electrostatics. PET-MAD's energies favour large dipoles more than r²SCAN's do, so it probably exaggerates differences between layers. The slab's free faces can set its gap. The melt's height is fixed by an assumed volume for each oxide, which the added thickness mostly repeats.", "note": "This is one small glass. Its step scatters from glass to glass by 0.6 to 1.2 V, depending on the layer, so only the mean of many is a prediction. A state's shares are as the DFT code divides it among the atoms, and another division would give other shares.", "zero_of_the_shifts": "The blank only adds HfO₂ to HfO₂, which should shift nothing, yet its vacuum step lies 0.26 ± 0.05 V from that of the stack with no layer, for an unknown cause. So the zero of these shifts is unsure by about that much, and those from the blank were mostly more negative than the measured ones.", "r2SCAN": {"vacuum_step_hafnia_less_silica_eV": -1.738, "slab_gap_eV": 0.6, "highest_filled_state_shares": {"Si": 0.0, "O": 0.95, "Hf": 0.02, "Tc": 0.0, "Al": 0.03}, "lowest_empty_state_shares": {"Si": 0.0, "O": 0.5, "Hf": 0.03, "Tc": 0.47, "Al": 0.0}, "threshold_shift_V": 0.365, "largest_force_left_eV_per_angstrom": 0.225, "dopants": {"Al": {"effective_coordination_number": 3.82, "oxygen_bond_angstrom": 1.768, "share_of_its_oxygens_on_Si": 0.13, "share_of_its_oxygens_on_Hf": 0.8}, "Tc": {"effective_coordination_number": 4.1, "oxygen_bond_angstrom": 1.746, "share_of_its_oxygens_on_Si": 0.0, "share_of_its_oxygens_on_Hf": 0.67}}, "Si_O_Si_bridges": 47, "oxygens_on_one_Si": 2, "O_O_bonds": 0}, "structure_from_the_learned_potentials": {"cell_angstrom": [10.5, 10.5, 30.0], "elements": "Si Si Si O Si O Si O O O O Si Si Si Si O O Si O Si Si O O Si O Si O O Si O O Si O Si O Si Si O Si Si Si O O O O O O O O Si O O O O Si O O O O O O O O O O O O O O O O O O Hf Hf O O O O O O O O O Hf O O O O O O O O Hf O O O Hf O Hf O O Hf O Hf Hf Hf O O O Hf O O Hf Hf O O Hf O O Hf Hf O O O Hf Hf O O Hf Hf O Hf O O O O Hf Hf O O Hf O O O O Tc Tc O Al Tc O Al O O O Al O O O O O Al Tc O O O O O O O O", "tags": "1011110001110111010111011010011010000100011100000101010010010000010101112111121121112221222121112212112211222222221122221121211112112121121212211111111111111111111111111111", "positions_angstrom": [[2.937, 6.708, 11.13], [4.583, 10.281, 5.997], [5.715, 5.98, 11.033], [0.656, 10.463, 10.811], [9.5, 8.635, 12.036], [8.276, 3.651, 9.958], [7.96, 3.932, 8.382], [3.571, 0.845, 5.239], [2.392, 4.998, 7.501], [1.93, 2.535, 12.005], [5.998, 6.769, 9.618], [8.219, 6.02, 13.005], [2.43, 1.911, 5.756], [3.026, 1.353, 11.393], [4.509, 3.246, 10.204], [2.939, 0.911, 9.799], [4.439, 0.126, 7.6], [1.782, 4.018, 11.166], [9.932, 1.533, 7.255], [9.342, 4.632, 10.658], [9.67, 0.649, 11.092], [4.424, 6.659, 11.735], [4.771, 2.489, 8.778], [1.548, 9.494, 11.795], [5.494, 4.43, 10.571], [3.667, 1.329, 8.401], [3.165, 6.433, 9.548], [2.744, 3.464, 5.328], [8.448, 7.494, 6.554], [8.662, 7.569, 12.836], [2.727, 0.032, 12.269], [3.612, 7.319, 6.284], [6.794, 10.427, 19.319], [7.721, 10.218, 5.815], [0.664, 5.128, 5.635], [2.115, 6.365, 8.332], [6.062, 6.389, 8.022], [9.854, 1.856, 12.115], [2.249, 4.91, 5.876], [8.604, 1.15, 8.109], [9.87, 1.815, 5.651], [5.029, 6.722, 19.529], [9.86, 8.187, 10.499], [8.89, 5.974, 9.82], [9.361, 3.34, 5.314], [0.924, 1.578, 5.186], [7.606, 2.42, 7.924], [9.434, 7.773, 7.832], [8.337, 8.736, 5.513], [9.806, 7.173, 9.277], [4.711, 6.505, 7.162], [4.465, 2.12, 11.405], [7.852, 10.403, 7.428], [8.73, 10.031, 11.833], [9.651, 4.77, 6.057], [9.295, 4.494, 7.63], [0.714, 6.459, 9.044], [6.132, 10.405, 5.47], [3.072, 6.178, 5.228], [9.188, 4.99, 12.196], [4.128, 8.732, 5.698], [7.008, 7.414, 7.247], [8.808, 6.131, 5.723], [6.715, 4.896, 8.012], [2.352, 7.602, 7.294], [0.426, 8.896, 12.812], [8.712, 0.802, 5.072], [2.296, 8.176, 11.241], [2.51, 1.845, 7.383], [9.01, 0.924, 9.64], [6.809, 5.963, 12.204], [0.34, 4.043, 10.455], [8.588, 1.669, 24.855], [3.297, 6.966, 20.709], [8.274, 10.354, 20.792], [2.296, 7.632, 19.184], [3.663, 2.982, 19.04], [8.558, 3.42, 22.9], [9.742, 4.977, 21.177], [8.937, 2.648, 19.016], [0.903, 8.655, 24.928], [0.458, 3.766, 14.016], [4.419, 4.988, 21.243], [7.33, 5.453, 20.845], [4.712, 5.157, 23.385], [8.591, 8.661, 24.864], [8.555, 10.408, 22.908], [4.964, 8.919, 17.572], [5.832, 3.41, 23.088], [3.342, 1.662, 24.867], [8.561, 6.919, 22.899], [4.293, 1.637, 21.293], [0.588, 6.913, 23.099], [8.077, 2.043, 17.224], [9.652, 10.312, 19.314], [9.464, 6.419, 16.794], [3.343, 8.652, 24.855], [7.302, 6.91, 24.481], [1.702, 10.384, 19.411], [9.968, 5.165, 23.386], [6.165, 1.863, 17.64], [1.113, 3.532, 19.454], [7.296, 3.415, 24.481], [3.309, 6.891, 22.907], [8.125, 3.363, 20.776], [5.59, 1.683, 19.5], [9.968, 8.66, 23.398], [3.302, 10.414, 22.91], [3.303, 3.401, 22.901], [3.341, 5.148, 24.861], [9.968, 1.663, 23.393], [0.901, 1.663, 24.923], [0.898, 5.163, 24.919], [7.299, 10.412, 24.489], [5.721, 8.736, 19.501], [7.25, 7.96, 15.891], [0.58, 3.413, 23.102], [2.053, 10.408, 24.498], [6.152, 8.658, 24.912], [0.581, 10.41, 23.115], [2.87, 3.411, 20.815], [0.624, 8.701, 18.857], [6.147, 5.161, 24.91], [2.009, 5.366, 20.831], [8.588, 5.169, 24.851], [10.088, 4.673, 15.468], [2.279, 3.009, 17.437], [3.742, 3.551, 16.13], [9.648, 1.683, 21.279], [2.051, 6.904, 24.491], [8.648, 7.014, 20.734], [4.512, 8.706, 21.208], [4.711, 1.662, 23.39], [9.749, 8.672, 21.287], [6.149, 1.668, 24.914], [7.096, 1.635, 21.031], [7.233, 8.519, 20.912], [4.719, 8.656, 23.388], [0.293, 1.501, 19.557], [5.827, 10.412, 23.104], [3.94, 1.67, 14.074], [2.052, 3.409, 24.489], [5.834, 6.907, 23.09], [6.304, 3.604, 19.688], [2.12, 8.986, 21.348], [0.622, 9.296, 17.053], [7.787, 6.826, 16.99], [4.329, 10.014, 16.299], [8.449, 5.64, 14.532], [5.766, 5.216, 20.117], [4.636, 3.102, 14.645], [5.65, 10.494, 15.391], [0.198, 0.36, 16.265], [3.317, 9.128, 15.304], [0.682, 1.002, 14.724], [2.047, 5.493, 11.811], [0.503, 5.203, 19.947], [6.287, 2.86, 14.946], [1.143, 4.446, 16.803], [4.451, 4.302, 13.471], [7.607, 7.526, 18.653], [0.832, 1.609, 17.523], [0.46, 2.134, 13.452], [2.971, 10.443, 20.864], [8.857, 3.428, 16.148], [6.783, 5.47, 16.998], [2.966, 3.778, 10.088], [3.435, 0.882, 16.926], [4.212, 10.464, 19.516], [10.242, 6.742, 19.389], [1.859, 1.556, 21.042], [8.967, 0.519, 16.546]]}, "structure_after_r2SCAN": {"cell_angstrom": [10.5, 10.5, 30.0], "elements": "Si Si Si O Si O Si O O O O Si Si Si Si O O Si O Si Si O O Si O Si O O Si O O Si O Si O Si Si O Si Si Si O O O O O O O O Si O O O O Si O O O O O O O O O O O O O O O O O O Hf Hf O O O O O O O O O Hf O O O O O O O O Hf O O O Hf O Hf O O Hf O Hf Hf Hf O O O Hf O O Hf Hf O O Hf O O Hf Hf O O O Hf Hf O O Hf Hf O Hf O O O O Hf Hf O O Hf O O O O Tc Tc O Al Tc O Al O O O Al O O O O O Al Tc O O O O O O O O", "tags": "1011110001110111010111011010011010000100011100000101010010010000010101112111121121112221222121112212112211222222221122221121211112112121121212211111111111111111111111111111", "positions_angstrom": [[2.905, 6.777, 11.109], [4.583, 10.281, 5.997], [5.64, 6.05, 10.99], [0.637, 10.569, 10.905], [9.511, 8.671, 12.026], [8.237, 3.687, 9.971], [7.96, 3.932, 8.382], [3.571, 0.845, 5.239], [2.392, 4.998, 7.501], [1.871, 2.59, 11.966], [5.965, 6.821, 9.594], [8.13, 6.08, 12.948], [2.43, 1.911, 5.756], [2.99, 1.395, 11.376], [4.462, 3.29, 10.165], [2.932, 0.912, 9.8], [4.439, 0.126, 7.6], [1.754, 4.069, 11.108], [9.932, 1.533, 7.255], [9.294, 4.666, 10.678], [9.617, 0.712, 11.106], [4.384, 6.748, 11.736], [4.771, 2.489, 8.778], [1.544, 9.553, 11.827], [5.408, 4.496, 10.56], [3.667, 1.329, 8.401], [3.166, 6.454, 9.547], [2.744, 3.464, 5.328], [8.448, 7.494, 6.554], [8.688, 7.586, 12.828], [2.737, 0.084, 12.287], [3.612, 7.319, 6.284], [6.124, 10.147, 19.052], [7.721, 10.218, 5.815], [0.664, 5.128, 5.635], [2.115, 6.365, 8.332], [6.062, 6.389, 8.022], [9.725, 2.003, 12.031], [2.249, 4.91, 5.876], [8.604, 1.15, 8.109], [9.87, 1.815, 5.651], [4.446, 6.409, 19.011], [9.859, 8.261, 10.478], [8.884, 6.026, 9.861], [9.361, 3.34, 5.314], [0.924, 1.578, 5.186], [7.606, 2.42, 7.924], [9.434, 7.773, 7.832], [8.337, 8.736, 5.513], [9.813, 7.202, 9.282], [4.711, 6.505, 7.162], [4.405, 2.201, 11.396], [7.852, 10.403, 7.428], [8.739, 10.076, 11.892], [9.651, 4.77, 6.057], [9.295, 4.494, 7.63], [0.722, 6.482, 9.066], [6.132, 10.405, 5.47], [3.072, 6.178, 5.228], [9.111, 4.997, 12.232], [4.128, 8.732, 5.698], [7.008, 7.414, 7.247], [8.808, 6.131, 5.723], [6.715, 4.896, 8.012], [2.352, 7.602, 7.294], [0.435, 8.892, 12.816], [8.712, 0.802, 5.072], [2.268, 8.251, 11.195], [2.51, 1.845, 7.383], [8.989, 0.9, 9.637], [6.759, 6.061, 12.127], [0.296, 4.11, 10.455], [8.058, 1.422, 24.423], [2.768, 6.767, 20.246], [7.717, 10.116, 20.375], [1.713, 7.502, 18.779], [3.164, 2.725, 18.694], [8.028, 3.173, 22.468], [9.227, 4.739, 20.755], [8.395, 2.431, 18.59], [0.373, 8.408, 24.496], [0.415, 3.798, 14.051], [3.899, 4.73, 20.816], [6.793, 5.231, 20.37], [4.182, 4.911, 22.952], [8.061, 8.415, 24.432], [8.025, 10.162, 22.476], [4.514, 8.821, 17.147], [5.302, 3.164, 22.656], [2.812, 1.415, 24.435], [8.03, 6.673, 22.467], [3.739, 1.366, 20.872], [0.058, 6.667, 22.667], [7.578, 2.053, 16.622], [9.02, 10.095, 18.839], [9.159, 6.575, 16.553], [2.813, 8.406, 24.423], [6.772, 6.664, 24.049], [1.026, 10.162, 19.096], [9.438, 4.919, 22.954], [5.742, 1.52, 17.274], [0.576, 3.25, 19.188], [6.766, 3.168, 24.049], [2.778, 6.644, 22.475], [7.597, 3.147, 20.334], [5.084, 1.456, 19.085], [9.438, 8.414, 22.966], [2.772, 10.168, 22.478], [2.773, 3.155, 22.469], [2.811, 4.902, 24.429], [9.438, 1.416, 22.961], [0.371, 1.417, 24.491], [0.368, 4.916, 24.487], [6.769, 10.166, 24.057], [5.301, 8.353, 19.05], [6.802, 7.863, 15.406], [0.05, 3.166, 22.67], [1.522, 10.162, 24.066], [5.622, 8.412, 24.48], [0.051, 10.164, 22.683], [2.323, 3.219, 20.44], [-0.012, 8.468, 18.396], [5.617, 4.915, 24.478], [1.49, 5.169, 20.384], [8.058, 4.923, 24.419], [9.966, 4.773, 15.421], [1.938, 2.835, 17.077], [3.608, 3.606, 16.048], [9.111, 1.436, 20.856], [1.521, 6.658, 24.059], [8.164, 6.744, 20.33], [4.103, 8.368, 20.768], [4.181, 1.416, 22.958], [9.263, 8.439, 20.832], [5.619, 1.421, 24.482], [6.566, 1.432, 20.618], [6.766, 8.223, 20.472], [4.189, 8.41, 22.956], [-0.326, 1.315, 19.11], [5.297, 10.165, 22.672], [3.891, 1.942, 13.927], [1.522, 3.162, 24.057], [5.304, 6.66, 22.658], [5.787, 3.371, 19.225], [1.696, 8.722, 20.902], [0.137, 9.227, 16.657], [7.396, 6.693, 16.436], [3.898, 9.897, 15.86], [8.189, 5.682, 14.499], [5.222, 4.959, 19.668], [4.656, 3.23, 14.672], [5.192, 10.316, 14.889], [-0.165, 0.313, 15.877], [2.84, 9.005, 14.92], [0.579, 0.971, 14.453], [2.045, 5.53, 11.779], [-0.01, 4.95, 19.5], [6.32, 2.813, 15.001], [0.929, 4.476, 16.815], [4.631, 4.519, 13.602], [7.073, 7.325, 18.133], [0.448, 1.488, 17.178], [0.379, 2.234, 13.318], [2.369, 10.264, 20.44], [8.78, 3.54, 16.143], [6.427, 5.308, 16.458], [2.911, 3.797, 10.02], [3.058, 0.817, 16.468], [3.515, 10.192, 19.126], [9.717, 6.482, 18.985], [1.321, 1.31, 20.696], [8.597, 0.602, 15.991]]}, "run_times": ["melt and quench of 2 cells with the learned potential PET-MAD, 64 runs (172 atoms): 3,551 to 6,414 s each on 4 vCPUs (AMD EPYC, Intel Xeon).", "r²SCAN relaxation, 128 runs (172 atoms): 168 to 1,793 s each on 16 vCPUs (AMD EPYC, Intel Xeon).", "HSE06 single point, 2 runs (172 atoms): 1,101 to 1,253 s each on 16 vCPUs (AMD EPYC, Intel Xeon)."]}